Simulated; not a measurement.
{"formula": "Tl2Co(SO4)2·6H2O", "space_group": "P2_1/c", "property": "magnetic ground state among collinear orders", "method": {"name": "r²SCAN+U (U = 2.3 eV on Co)", "program": "dft", "known_error": "On oxides and halides with a U in our tests, it told rightly whether a magnet has a net moment or is an antiferromagnet in 158 of 184, missed measured ordered moments by 0.3 μB on average, and gave an order to 10 of 11 that really have none. Its competing phases and elements may have used any of our builds. Put on one zero, their energies agreed within 0.13 meV per atom in nine of ten, but about one magnetic run in fifty ended in another state."}, "notes": ["The moments are spins alone, and a site's is that within a sphere whose radius is about 0.4 of its atom's shortest bond.", "The values with spin–orbit coupling rest on a further run, with no atom moved and the spins started along c. All the others leave it out.", "In our tests on oxides, the gap in r²SCAN with a U missed measured ones by 0.5 eV on average, and was about as often too wide as too narrow."], "caution": "Some of these results are doubtful; see the notes after them.", "values": {"magnetic_order": "ferromagnetic", "kind_of_order_is_decided_in_this_method": false, "net_moment_μB_per_formula_unit": 3.0, "magnetisation_T": 0.1, "site_moments_μB": {"Co": 2.64}, "with_spin_orbit": {"sizes_of_spin_moments_μB": {"Co": 2.64}, "net_spin_moment_μB_per_formula_unit": 3.0}, "without_it_on_the_same_k_points": {"sizes_of_spin_moments_μB": {"Co": 2.64}, "net_spin_moment_μB_per_formula_unit": 3.0}}, "structure": {"cell": {"a": 6.241, "b": 12.303, "c": 9.154, "beta": 106.01}, "sites": [["Tl", "4e", 0.3498, 0.1506, 0.6339], ["Co", "2a", 0, 0, 0], ["H", "4e", -0.0014, 0.1892, 0.8526], ["H", "4e", 0.0686, 0.5986, 0.7721], ["H", "4e", 0.0946, 0.1214, 0.2528], ["H", "4e", 0.323, 0.0908, 0.2179], ["H", "4e", 0.3254, 0.644, 0.5262], ["H", "4e", 0.3392, 0.5592, 0.4023], ["S", "4e", 0.2666, 0.6343, 0.0923], ["O", "4e", 0.0317, 0.1142, 0.8294], ["O", "4e", 0.0529, 0.6729, 0.1165], ["O", "4e", 0.1655, 0.1088, 0.1714], ["O", "4e", 0.2245, 0.5678, 0.9529], ["O", "4e", 0.3004, 0.5669, 0.4985], ["O", "4e", 0.3881, 0.5662, 0.2238], ["O", "4e", 0.4088, 0.729, 0.0819]], "relaxed_in": "r²SCAN+U (U = 2.3 eV on Co)", "starting_structure": "a calculated one from the Materials Project"}, "ground_state": {"method": "r²SCAN+U", "program": "dft", "energy_above_hull_meV_per_atom": 0}, "notes_on_the_results": {"notes": ["The lowest orders that were compared lie within 1 meV per magnetic atom of each other, so in this method the crystal would order only below about 10 K, if at all, unless other pairs of spins couple more strongly.", "The magnetic order is undecided, since the lowest states are too close to rank with confidence. One of them has opposed spins and no net moment, and the values are for another.", "This is the lowest state found from seven collinear starts. With the full k-points, and relaxed only where that promised a gain, the best other state, in which the share of Co–Co pairs that are opposed is none at 6.24 Å and all at 7.67 Å, lies within 0.1 meV per Co of it.", "The electrons with a U may settle in several states, and this is the lowest that a search found in this cell."]}}